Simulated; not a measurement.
{"formula": "Rb8ZrMo6O24", "space_group": "C2/m", "property": "surface energy and band edges", "of": {"face": "(1 1 -1)", "termination": "half a plane of O, with O at 0.21 Å beneath it as cut"}, "method": {"name": "r²SCAN on a slab, with HSE06 for the band edges that are marked so", "program": "dft", "known_error": "In our tests on ten faces, ionisation energies were on average 0.4 eV off in HSE06 and 0.8 in r²SCAN, and up to 1.1 and 1.7 too low (MgO), and seven faces' affinities 0.3 and 0.4 eV off on average, and up to 0.9 and 1.2; the surface energy is untested."}, "notes": ["The cut leaves half of one plane on each side, and a face that ends in a whole plane can have very different values.", "The cut breaks 20.4 Rb–O (2.80 to 3.68 Å) bonds per nm², for the two new faces together.", "The slab is bare and stoichiometric. A learned potential (PET-OMat) chose its cut and starting positions, from which r²SCAN relaxed it, with its middle held. A reconstruction may have been missed.", "The remaining notes are on the crystal's structure and ground state.", "In a wide-gap oxide of Ti, V, Nb, Ta, Mo or W, the gap in r²SCAN is typically 0 to 15% below the measured edge of absorption, by our tests."], "values": {"surface_energy_J_per_m2": 0.21, "ionisation_energy_eV": 6.15, "electron_affinity_eV": 1.76, "ionisation_energy_hse06_eV": 6.93, "electron_affinity_hse06_eV": 1.46, "gap_at_face_eV": 4.39, "tensile_surface_stress_averaged_over_directions_N_per_m": -0.1, "outer_atoms_move_out_from_slab_middle_A": {"O": -0.08}}, "structure": {"cell": {"a": 9.975, "b": 18.898, "c": 7.962, "beta": 107.74}, "sites": [["Rb", "4g", 0, 0.3379, 0], ["Rb", "4i", 0.21, 0, 0.1547], ["Rb", "8j", 0.1899, 0.3258, 0.6052], ["Zr", "2c", 0, 0, 0.5], ["Mo", "4i", 0.3906, 0, 0.7098], ["Mo", "8j", 0.1005, 0.157, 0.7939], ["O", "4i", 0.219, 0, 0.535], ["O", "4i", 0.352, 0, 0.9086], ["O", "8j", 0.0087, 0.2311, 0.2685], ["O", "8j", 0.0089, 0.4254, 0.3044], ["O", "8j", 0.0075, 0.076, 0.6939], ["O", "8j", 0.1686, 0.1483, 0.0239], ["O", "8j", 0.2402, 0.1709, 0.7103]], "relaxed_in": "r²SCAN", "starting_structure": "a calculated one from the Materials Project", "slab": {"atoms": 117, "thickness_A": 19.9, "surface_cell": {"a": 10.7, "b": 10.68, "gamma": 70.8}}}, "ground_state": {"method": "r²SCAN", "program": "dft", "energy_above_hull_meV_per_atom": 0, "magnetic_order": "none"}, "run_times": {"this_property": ["The learned potential PET-OMat, first guess at the structure, which DFT may not use (39 atoms): 18 s on 4 vCPUs (AMD EPYC).", "The learned potential PET-OMat, screening and relaxations of candidate slabs, 4 runs: from 2.8 min (at most 128 atoms, 1 face) to 15 min (at most 128 atoms, 12 faces) on 16 vCPUs, summing to 30 min.", "r²SCAN relaxation in a fixed cell, 6 runs (cell with vacuum): from 29 s (78 atoms, 6 k-points, 8 steps) to 1.8 min (117 atoms, 4 k-points, 6 steps) on 16 vCPUs, summing to 6.5 min.", "r²SCAN single point, 11 runs: from 7 s (39 atoms, 3×3×3 k-mesh) to 70 s (117 atoms, 4 k-points, cell with vacuum) on 16 vCPUs, summing to 5.6 min.", "r²SCAN single point (39 atoms, 16 k-points): 45 s on 4 vCPUs (Intel Xeon).", "r²SCAN single point with band energies, 3 runs (117 atoms, cell with vacuum): from 68 s (9 k-points, bands at 17 k-points) to 81 s (4 k-points, bands at 14 k-points) on 16 vCPUs (AMD EPYC), summing to 3.8 min.", "r²SCAN single point with band energies, 2 runs (39 atoms, 12 k-points, bands at 1 k-point): 42 to 43 s each on 4 vCPUs (Intel Xeon).", "HSE06 single point with band energies (39 atoms, 12 k-points, bands at 2 k-points): 48 s on 32 vCPUs (Intel Xeon).", "HSE06 single point, 3 runs (78 atoms, 4 k-points, cell with vacuum): 94 s to 2.1 min each on 16 vCPUs (AMD EPYC), summing to 5.6 min.", "Together these used 14 vCPU-hours.", "These runs were for 3 cuts of its faces together."]}}